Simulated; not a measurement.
{"formula": "TiPt3Cu2", "space_group": "Cmmm", "property": "orbital make-up of the electronic states", "method": {"name": "r²SCAN, with Löwdin's projections of the states", "program": "our DFT code", "known_error": "In our tests on 61 crystals, our DFT code and VASP agreed within 0.05 eV on a centre and 1 point on a share nine times in ten, but another choice of orbitals often changes a share by 10 to 60% of itself, and typically moves a centre by 0.1 eV, or by 0.3 for an early metal's d and 0.7 for a metal's p."}, "notes": ["Our DFT code projects the states on free atoms' orbitals, made orthogonal by Löwdin's method, and our own script averages over energy, so counts and shares are approximate.", "A shell's centre is the mean energy of the middle 80% of its filled states, over all its element's atoms, and its marks are the means around their 10% and 90% points. Its count includes its share of the bonds, so a formally empty shell has one too.", "Energies are from the Fermi level, and states are counted down to −12 eV, or −17 for Ti 3d. A shell may have gaps between its marks, so its centre is a mean and needn't be a level. Weight in a distant band can pull a mark far out, and the centre too.", "Densities of states are of both spins, and are converged to about 5%, except beside narrow peaks and in dips. Those at the Fermi level are averaged over about 0.1 eV, so beside a steep edge they take in its tail.", "The rest of the states lies in shells that aren't named, such as most elements' outer s, or in no orbital, as between the atoms. Most metals' empty p shells aren't projected on, so their neighbours' counts and shares take in part of that weight.", "These states are calculated without spin–orbit coupling, which would split Pt 5d."], "structure": {"cell": {"a": 3.933, "b": 11.79, "c": 3.615}, "sites": [["Ti", "2a", 0, 0, 0], ["Pt", "2c", 0.5, 0, 0.5], ["Pt", "4j", 0, 0.1666, 0.5], ["Cu", "4i", 0, 0.3339, 0]], "relaxed_in": "r²SCAN", "starting_structure": "a calculated one from the Alexandria database"}, "values": {"filled_shells": {"Ti 3d": {"electrons_per_atom": 2.8, "centre_eV": -3.13, "lower_mark_eV": -5.9, "upper_mark_eV": -0.4}, "Pt 5d": {"electrons_per_atom": 9.0, "centre_eV": -3.75, "lower_mark_eV": -5.9, "upper_mark_eV": -1.3}, "Cu 3d": {"electrons_per_atom": 9.7, "centre_eV": -2.69, "lower_mark_eV": -4.6, "upper_mark_eV": -1.4}}, "states_at_the_fermi_level_per_eV_per_atom": 0.38, "mean_states_per_eV_per_atom_in_ranges_from_the_fermi_level": {"−1.5 to 0 eV": 0.75, "−0.3 to 0 eV": 0.45, "0 to 0.3 eV": 0.29, "0 to 1.5 eV": 0.73}, "shares_at_the_fermi_level_percent": {"Ti 3d": 32, "Pt 5d": 30, "Cu 3d": 10, "the rest": 28}, "states_at_the_fermi_level_per_eV_per_atom_of_its_element": {"Ti 3d": 0.73, "Pt 5d": 0.23, "Cu 3d": 0.12}}, "ground_state": {"method": "r²SCAN", "program": "our DFT code", "energy_above_hull_meV_per_atom": 16, "magnetic_order": "none"}, "notes_on_the_results": {"notes": ["Within 1.5 eV of the Fermi level the density of states, per eV and atom and averaged over about 0.1 eV, is highest (1.62) at +1.30 eV. Within 1.5 eV of the Fermi level it is lowest (0.25) at +0.25 eV."]}, "run_times": {"this_property": ["Our DFT code, r²SCAN single point with density of states (6 atoms, 10×10×10 k-mesh, 18×18×18 k-mesh for the density of states): 28 s on 16 vCPUs (AMD EPYC)."]}}